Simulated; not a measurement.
{"what": "the F 1s, Hf 4f and O 1s XPS lines at a defect", "defect": "interstitial F", "place": "2.5 Å from the electrode's outer plane at interface 1", "stack": "amorphous HfO₂ between TiN(001) electrodes with 5.2 more O per nm²", "series": ["XPS lines: Interstitial F, in a stack of amorphous HfO₂ between TiN(001) electrodes with 5.2 more O per nm², by its depth", "XPS lines: Interstitials at interface 1, in a stack of amorphous HfO₂ between TiN(001) electrodes with 5.2 more O per nm², by the element", "XPS lines: Interstitial F at the interface, for amorphous HfO₂ between electrodes, by the electrode"], "model": "The clean cell has 301 atoms and an area of 116 Å², with sides of 10.8 and 10.8 Å. It repeats the electrode and the oxide with no vacuum, so it's a shorted capacitor with two interfaces, whose outer planes of metal are 20.0 Å apart. The electrode is 5 atomic planes of rock-salt TiN(001). It has r²SCAN's lattice. The oxide has 6 O atoms beyond its formula for each interface. So thin a glass lies partly in layers along the electrodes. In r²SCAN this glass's bands lie about 0.3 eV higher in its middle than near its faces, which a charged defect feels. The learned potential PET-MAD melted the oxide and cooled it over 19 ps to its bulk's density, with springs that kept the electrode whole and the layers from mixing. r²SCAN took the lowest of 3 such stacks, tried 14 local disturbances on it (none of the last round lowered it by over 0.06 eV), and relaxed its atoms and period. It is one model, and a real interface has many structures. A barrier comes from a straight line through the oxide's inner potentials, extended towards the metal, though in a glass they can bend. ", "method": "XPS binding energies by ΔSCF in VASP 6.6.1, with plane waves to 420 eV and PAW potentials, in the meta-GGA r²SCAN, the meta-GGA LAK and the GGA PBEsol, each self-consistent. A binding energy is the total energy with one core electron taken from one atom, less the ground state's, with the atoms held. The valence electrons relax about the hole. The hole is spherical and has no spin, and the other core electrons are frozen, so there are no multiplets, spin–orbit splittings, satellites or widths. The structures were relaxed beforehand in our DFT code's r²SCAN. The runs have the one k-point (¼, ¼, 0), 0.2 eV of Gaussian smearing and no spin. The electron goes to the Fermi level, so the cell stays neutral. The hole's periodic images are removed by this study's own model of a Gaussian charge between grounded plates, with the oxide's calculated optical permittivity. The metal's electrons screen the hole, partly on its own atom, whose gain is counted in the bands within about 1 eV of the Fermi level. Holes are made only in the metal and within about 5.5 Å of it, since in so small a cell a further one and its images can pull the oxide's conduction band down to the Fermi level. The defect has the lowest form that a search found near its site, from starts that were built by rule or proposed by learned potentials. It's named as it was built, and its bonds show what it became. Only a few of the added and near atoms have a hole. Most near ones were picked for a bond to an added atom or for the largest change of their potential in our DFT code, so they aren't typical. The Fermi level sets its charge. Its own images are removed by that model too, with the static permittivity and a charge that is fitted to the far atoms' levels. The PAW files are F, Hf_sv_GW, N, O and Ti_sv. Where mixing didn't settle, a run went on by direct minimisation, and any error from FEXCP is that first try's.", "known_errors": "Against measurements, this study's HSE06 values (r²SCAN's at metals) were off on average by 0.32 eV (28.4%) in 55 shifts of atoms at interfaces or defects (with the right sign in 50 of the 51 of 0.3 eV or more), 0.33 eV (12.1%) in 16 shifts between layers (with the right sign in 16 of the 16 of 0.3 eV or more) and 0.42 eV (42% of a typical shift of 1 eV) in 38 lines counted from another element's or from a metal's Fermi level. Our marks are 25% with nine right signs in ten for each of the first two groups, and 0.5 eV for the third. By those, the first misses. Without GeO₂'s values, whose miss led us to change Ge's PAW file, the first group was 0.29 eV (26.6%) off, and the first misses. 49 more measured values have no calculated one. A measured peak's assignment to a bonding is itself often inferred, and some were measured on another shell, as Ga's and Ge's 3d. Of the shifts in the first two groups, O's 12 were 0.50 eV (32.1%) off. As a test of the frozen core, HSE06's shifts between gas molecules were set against all-electron ΔSCF in PySCF: F 1s was, on average over 9 shifts, 0.05 eV (3%) off, mostly too large; Hf 4f was, on average over 3 shifts, 0.29 eV (21%) too large; O 1s was, on average over 15 shifts, 0.02 eV (1%) off. The oxide's binding energies include this model's interface dipole, and are probably too high: against 18 measurements, such stacks' barriers for electrons in our DFT code's HSE06 were 0.8 eV off on average (25%) with oxidised interfaces and 1.3 eV (42%) with stoichiometric ones, mostly too low. In r²SCAN, in two stacks on Ru, a 4 × 4 mesh of k-points lowered the metal's line by 0.12 to 0.13 eV, which can be most of a metal atom's shift, and six of the oxide's by up to 0.06 eV (6% of a shift of 1 eV). In four stacks, twice the area moved eight of the oxide's lines by −0.07 to +0.12 eV. It raised most those whose hole draws part of an electron into the oxide, as happens where the barrier is low. ", "notes": ["With the defect, O192 lies 1.7 Å from its own site in the clean stack; 6 bonds beyond the defect's own atoms have formed or broken, so the changes include a rearrangement of the stack.", "In r²SCAN this glass's bands lie about 0.3 eV higher in its middle than near its faces, which a charged defect feels. "], "conventions": "A shift is positive where the binding energy is higher, and counts from a layer's mean line in the clean stack: Hf 4f and O 1s from that of the amorphous HfO₂. A mean line is that of the layer's regular inner atoms, with their mean initial state and the mean screening of up to three of them. In the oxide they are those 3 to 5.5 Å from the metal, which screens them more than it would a thick film, and so unevenly that this zero is uncertain by a few tenths of an eV. A shift's initial-state part is that of the core's Kohn–Sham level in the ground state, and its final-state part is the rest, which comes from how the hole is screened. Each binding energy is calculated as a difference from the same line in a gas, and put on an absolute scale by the measured F 1s at 694.23 eV in HF (as given in Huang, J. Chem. Theory Comput., 20, 7990, 2024) and O 1s at 539.9 eV in H₂O (as given in Huang, J. Chem. Theory Comput., 20, 7990, 2024). A shift uses no measured value. Bader charges are our DFT code's, in r²SCAN, without the hole. Atoms keep their numbers in the clean stack. A depth counts from the plane that divides two layers, which an interface's own atoms can lie on either side of. Added atoms follow the last. A change is an atom's binding energy with the defect, less its own in the clean stack. Places in Å count from the defect's centre, with z across the layers.", "mean_lines_of_the_clean_stack": [{"line": "Hf 4f", "layer": "amorphous HfO₂", "inner_atoms": 15, "of_which_a_hole_counts_in_the_mean": 3, "shift_eV": "the zero", "Hf 4f binding energy from the Fermi level, less that of gaseous HfF₄ from the vacuum, eV": {"r²SCAN": -8.79, "LAK": -8.65, "PBEsol": -8.79}, "standard_deviation_of_their_initial_state_shifts_in_PBEsol_eV": 0.24, "part of the line that is screening by the other layers, in the continuum model, eV": -0.33}, {"line": "O 1s", "layer": "amorphous HfO₂", "inner_atoms": 31, "of_which_a_hole_counts_in_the_mean": 3, "shift_eV": "the zero", "O 1s binding energy from the Fermi level, eV": {"r²SCAN": 530.04, "LAK": 530.01, "PBEsol": 530.18}, "standard_deviation_of_their_initial_state_shifts_in_PBEsol_eV": 0.27, "part of the line that is screening by the other layers, in the continuum model, eV": -0.31}], "the_same_atoms_in_the_clean_stack": [{"atom": "Hf164", "place": "3.0 Å into the amorphous HfO₂ from the electrode's outer plane at interface 1", "bonds_angstrom": {"O212": 1.978, "O295": 2.03, "O213": 2.036, "O220": 2.082, "O233": 2.178, "O192": 2.442}, "bader_charge": 2.71, "Hf 4f shift, eV": {"r²SCAN": 0.13, "LAK": 0.13, "PBEsol": 0.11}, "parts_of_PBEsol's_shift_eV": {"initial_state": 0.14, "final_state": -0.03}, "Hf 4f binding energy from the Fermi level, less that of gaseous HfF₄ from the vacuum, eV": {"r²SCAN": -8.66, "LAK": -8.52, "PBEsol": -8.68}, "its_gain_of_electrons_with_the_hole_in_r²SCAN": 0.2}, {"atom": "Hf201", "place": "3.3 Å into the amorphous HfO₂ from the electrode's outer plane at interface 1", "bonds_angstrom": {"O268": 2.008, "O192": 2.049, "O142": 2.053, "O216": 2.093, "O135": 2.171, "O230": 2.217}, "bader_charge": 2.67, "Hf 4f shift, eV": {"r²SCAN": -0.12, "LAK": -0.11, "PBEsol": -0.13}, "parts_of_PBEsol's_shift_eV": {"initial_state": -0.13, "final_state": 0.0}, "Hf 4f binding energy from the Fermi level, less that of gaseous HfF₄ from the vacuum, eV": {"r²SCAN": -8.91, "LAK": -8.76, "PBEsol": -8.92}, "its_gain_of_electrons_with_the_hole_in_r²SCAN": 0.13}, {"atom": "O192", "place": "2.0 Å into the amorphous HfO₂ from the electrode's outer plane at interface 1", "bonds_angstrom": {"Ti128": 1.87, "Hf201": 2.049, "Hf164": 2.442}, "bond_angles_degrees": [110, 122, 127], "bader_charge": -1.28, "O 1s shift, eV": {"r²SCAN": 0.01, "LAK": 0.06, "PBEsol": -0.05}, "parts_of_PBEsol's_shift_eV": {"initial_state": 0.54, "final_state": -0.59}, "O 1s binding energy from the Fermi level, eV": {"r²SCAN": 530.05, "LAK": 530.07, "PBEsol": 530.13}, "its_gain_of_electrons_with_the_hole_in_r²SCAN": 0.0}], "with_the_defect": [{"place": "2.5 Å into the amorphous HfO₂ from the electrode's outer plane at interface 1", "new_bonds_angstrom": {"Ti124–O192": 2.08, "O152–Hf256": 2.52, "Hf159–O175": 2.68, "Hf164–F302": 2.06, "O183–Hf273": 2.52, "Hf201–F302": 2.08}, "broken_bonds_angstrom": {"O152–Hf218": 3.18, "Hf164–O192": 4.32}, "atoms_with_a_hole": [{"atom": "F302", "which": "added", "place": "2.5 Å into the amorphous HfO₂ from the electrode's outer plane at interface 1", "bonds_angstrom": {"Hf164": 2.062, "Hf201": 2.079}, "bond_angles_degrees": [143], "bader_charge": -0.8, "F 1s binding energy from the Fermi level, eV": {"r²SCAN": 685.26, "LAK": 685.41, "PBEsol": 685.16}, "its_gain_of_electrons_with_the_hole_in_r²SCAN": 0.0}, {"atom": "Hf164", "which": "bonded to the added F", "place": "3.1 Å into the amorphous HfO₂ from the electrode's outer plane at interface 1", "bonds_angstrom": {"O212": 1.998, "O213": 2.0, "F302": 2.062, "O220": 2.069, "O295": 2.072, "O233": 2.137}, "bader_charge": 2.72, "Hf 4f shift, eV": {"r²SCAN": -0.11, "LAK": -0.1, "PBEsol": -0.13}, "parts_of_PBEsol's_shift_eV": {"initial_state": -0.22, "final_state": 0.09}, "Hf 4f binding energy from the Fermi level, less that of gaseous HfF₄ from the vacuum, eV": {"r²SCAN": -8.9, "LAK": -8.75, "PBEsol": -8.92}, "its_gain_of_electrons_with_the_hole_in_r²SCAN": 0.12, "change_eV": {"r²SCAN": -0.24, "LAK": -0.23, "PBEsol": -0.24}, "parts_of_PBEsol's_change_eV": {"initial_state": -0.36, "final_state": 0.12}}, {"atom": "Hf201", "which": "bonded to the added F", "place": "3.2 Å into the amorphous HfO₂ from the electrode's outer plane at interface 1", "bonds_angstrom": {"O268": 1.997, "O192": 2.063, "F302": 2.079, "O216": 2.099, "O142": 2.143, "O230": 2.268, "O135": 2.309}, "bader_charge": 2.72, "Hf 4f shift, eV": {"r²SCAN": -0.11, "LAK": -0.09, "PBEsol": -0.13}, "parts_of_PBEsol's_shift_eV": {"initial_state": -0.13, "final_state": 0.0}, "Hf 4f binding energy from the Fermi level, less that of gaseous HfF₄ from the vacuum, eV": {"r²SCAN": -8.9, "LAK": -8.74, "PBEsol": -8.92}, "its_gain_of_electrons_with_the_hole_in_r²SCAN": 0.1, "change_eV": {"r²SCAN": 0.01, "LAK": 0.02, "PBEsol": 0.0}, "parts_of_PBEsol's_change_eV": {"initial_state": 0.01, "final_state": -0.01}}, {"atom": "O192", "which": "2.4 Å from the defect's centre", "place": "1.5 Å outside the electrode's outer plane at interface 1", "bonds_angstrom": {"Ti128": 1.849, "Hf201": 2.063, "Ti124": 2.081}, "bond_angles_degrees": [94, 125, 136], "bader_charge": -1.16, "O 1s shift, eV": {"r²SCAN": -0.73, "LAK": -0.75, "PBEsol": -0.69}, "parts_of_PBEsol's_shift_eV": {"initial_state": 0.14, "final_state": -0.83}, "O 1s binding energy from the Fermi level, eV": {"r²SCAN": 529.31, "LAK": 529.26, "PBEsol": 529.49}, "change_eV": {"r²SCAN": -0.74, "LAK": -0.81, "PBEsol": -0.64}, "parts_of_PBEsol's_change_eV": {"initial_state": -0.4, "final_state": -0.24}}], "near_atoms_angstrom": {"F302": [0.0, 0.0, 0.0], "Hf164": [-1.86, -0.66, 0.59], "Hf201": [1.88, 0.53, 0.73], "O192": [1.47, 1.57, -1.0], "O295": [-1.12, -2.05, -0.75], "O212": [-1.66, 0.81, 1.93], "Ti128": [0.68, 0.86, -2.51], "O142": [0.91, 0.24, 2.62], "O233": [-0.72, -2.11, 1.69], "N127": [-1.34, 0.48, -2.57], "O216": [1.22, 2.42, 1.37], "N108": [1.14, -1.16, -2.64], "O135": [2.17, -1.56, 1.66], "Ti119": [-0.93, -1.65, -2.54], "O230": [3.28, -0.66, -0.6], "O220": [-3.44, -0.14, -0.64], "O287": [-1.9, 2.97, -0.4]}, "PBEsol's initial-state changes of the near atoms' lines, with no hole, eV": {"Hf164 4f": -0.36, "Hf201 4f": 0.01, "O192 1s": -0.4, "O295 1s": -0.05, "O212 1s": -0.04, "Ti128 2p": -0.22, "O142 1s": -0.2, "O233 1s": -0.01, "N127 1s": 0.06, "O216 1s": 0.0, "N108 1s": 0.1, "O135 1s": -0.16, "Ti119 2p": 0.12, "O230 1s": -0.04, "O220 1s": -0.02, "O287 1s": 0.01}}], "agreement_of_the_functionals_on_the_changes": {"margin": 0.1, "all methods": {"on_each_atom's_sign": {"agree": 2, "disagree": 0, "too_close_to_tell": 1}, "on_each_pair's_order": {"agree": 3, "disagree": 0}}, "LAK against r²SCAN": {"on_each_atom's_sign": {"agree": 2, "disagree": 0, "too_close_to_tell": 1}, "on_each_pair's_order": {"agree": 3, "disagree": 0}, "mean_difference": -0.0167, "mean_absolute_difference_as_percent_of_the_mean_size": 9.1, "mean_absolute_difference_in_changes_between_atoms_as_percent_of_their_mean_size": 10.7}, "PBEsol against r²SCAN": {"on_each_atom's_sign": {"agree": 2, "disagree": 0, "too_close_to_tell": 1}, "on_each_pair's_order": {"agree": 3, "disagree": 0}, "mean_difference": 0.03, "mean_absolute_difference_as_percent_of_the_mean_size": 11.1, "mean_absolute_difference_in_changes_between_atoms_as_percent_of_their_mean_size": 14.7}}, "median minutes for one hole on 32 CPUs, with each functional starting from the last one's orbitals": {"PBEsol": 15.4, "r²SCAN": 11.7, "LAK": 9.2}, "run_times": ["single points of the ground state in VASP, in PBEsol, then r²SCAN, then LAK, 2 runs (301 to 302 atoms): 2,215 to 3,814 s each on 32 vCPUs (AMD EPYC).", "single points with a core hole in VASP, in PBEsol, then r²SCAN, then LAK, 13 runs (301 to 302 atoms): 1,498 to 4,321 s each on 32 vCPUs (AMD EPYC, Intel Xeon)."]}